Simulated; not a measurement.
{"formula": "MnPt6Al", "space_group": "P4/mmm", "property": "magnetocrystalline anisotropy and orbital moments", "method": {"name": "r²SCAN with spin–orbit coupling, in the projected form, by second variation, summed by tetrahedra", "program": "dft", "known_error": "On 20 ferromagnetic metals in our tests, given their measured structures and orders, it had the measured easy direction for 16 and the anisotropy constant within a factor of two for 10, but another order can reverse its sign. r²SCAN has no unique form for spins that can tilt. On 60 random magnets with small cells, in the DFT code but with smearing, older PAW data and coarser k-meshes, the spin–orbit part in its multicollinear form, which we trust less, differed from the projected form's by a median of 21%, and had the other sign for 6. In the projected form, second variation came within 10% of self-consistent runs for 56 of the 58 of those that had both."}, "notes": ["With so heavy an element, second variation can be a third off a self-consistent result.", "The anisotropy is for 0 K, and includes the dipolar energy. We haven't tested the orbital moments against measurements.", "An element's sites are numbered as they come in the structure.", "The remaining notes are on the crystal's structure and ground state.", "r²SCAN can give a metal moments that are too large, or that the real one lacks, and can choose the wrong order."], "values": {"anisotropy_constant_MJ_per_m3": -0.33, "anisotropy_energy_meV_per_magnetic_atom": -0.25, "easy_plane_at_right_angles_to": "c", "direction_is_clear_of_the_k_point_error": true, "field_that_turns_it_out_of_the_plane_T": 1.8, "spin_magnetisation_T": 0.46, "orbital_moments_μB": {"spins along c": {"Mn": 0.024, "Pt1": 0.017, "Pt2": 0.005, "Pt3": 0.008}, "spins along [110]": {"Mn": 0.028, "Pt1": 0.004, "Pt2": 0.013, "Pt3": 0.006}}}, "structure": {"cell": {"a": 3.907, "c": 7.778}, "sites": [["Mn", "1a", 0, 0, 0], ["Pt", "1c", 0.5, 0.5, 0], ["Pt", "1d", 0.5, 0.5, 0.5], ["Pt", "4i", 0, 0.5, 0.253], ["Al", "1b", 0, 0, 0.5]], "relaxed_in": "r²SCAN", "starting_structure": "a calculated one from the Alexandria database"}, "ground_state": {"method": "r²SCAN", "program": "dft", "energy_above_hull_meV_per_atom": 14, "magnetic_order": "ferromagnetic"}, "notes_on_the_results": {"notes": ["Spin–orbit coupling is added to the collinear state by second variation. In r²SCAN the spin moments within atomic spheres are Mn 4.08, Pt1 0.15, Pt2 0.07, Pt3 0.11 μB.", "The spins lie in the plane at right angles to c. Along c they cost 0.246 meV per magnetic atom more, so K = −0.332 MJ/m³, to within about 0.123 from the k-points and how they are summed.", "In meV per magnetic atom, the energy along [110] less that along c is made of −0.269 from spin–orbit coupling in second variation with smearing, +0.080 from removing the smearing and −0.057 from the dipolar fields between the atoms (without a sample's shape). Half the change in each element's spin–orbit energy is Mn +0.078, Pt −0.469, Al +0.001. That splits what two elements cause together equally between them, and would add up to the first part if second order were exact. Here the shares add up to −0.391, which is far from it, so they are at best a rough guide to which element causes the anisotropy.", "Orbital moments are means over a site's atoms, projected on orthogonalised (Löwdin) atomic orbitals, in second variation, and positive where parallel to the atom's spin.", "As a magnet it has no easy axis, and so no magnetic hardness.", "The dipolar part is summed over the spin density of the run without spin–orbit coupling. It leaves out each atom's field on itself, taking an atom to be all the points that lie nearest to it.", "In its projected form, r²SCAN sees the spin density only along the direction that is being tested, so a tilt of the spins away from that direction has no exchange field.", "By the DFT code's own check, second variation's spin–orbit part may be off even in sign, through terms of higher order in the coupling or too coarse a k-mesh.", "The finest k-mesh has 11,664 points. The directions' energies are summed on it by tetrahedra, which have no smearing but converge more slowly with the k-mesh. The density, the spin and orbital moments and the elements' shares have a Gaussian smearing of 0.1 eV. The PAW data and the cutoff, of 627 eV, are the defaults of the DFT code."]}, "run_times": {"this_property": ["r²SCAN single point (8 atoms, 432 k-points, spin-polarised): 54 s on 4 vCPUs (Intel Xeon).", "NumPy and SciPy, dipolar sum over the spin density: 8 s on 4 vCPUs (Intel Xeon).", "r²SCAN single point with force-theorem magnetic anisotropy, continued from the converged state, 2 runs (8 atoms, 432 k-points, spin-polarised): 7.2 min (3,456-point k-mesh for the non-self-consistent bands) and 15 min (11,664-point k-mesh for the non-self-consistent bands) on 4 vCPUs (Intel Xeon).", "Together these used 93 vCPU-minutes."]}}